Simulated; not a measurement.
{"formula": "In", "space_group": "R-3m", "property": "optical response and colour of a metal", "method": {"name": "r²SCAN", "program": "dft", "known_error": "In our tests on 21 metals, its reflectance near 633 nm missed the measured one by 4 percentage points in the median, but by 19 to 28 in copper, TiN and AuAl₂, and in an earlier test by 38 in VN."}, "notes": ["The spectrum is that of independent particles, without local fields or spin–orbit coupling. The free electrons' damping isn't calculated, but taken as 0.1 eV. The transitions between bands are smeared by 0.1 eV, and their lifetimes, which would smooth peaks and dips, are left out.", "A reflectance is a flat surface's at normal incidence, and the colour is that of its mirror reflection in daylight. They and ε are means over polarisations. The film is free-standing and has that mean ε, and the sunlight is AM1.5G. The sphere is far smaller than the wavelength, and a value for a range is a mean over photon energy.", "The lowest plasmon is taken as the first energy at which ε₁ rises through zero with an ε₂ under 2, or under 5 if that zero is sharp. The strongest peak of energy loss can lie far higher. Over 8 eV ε₁ often grazes zero, so the plasmon can be many eV wide, and another zero could have counted. Its energy hasn't been tested against measurement."], "caution": "The crystal's structure or ground state is in some doubt; see the notes after the results.", "structure": {"cell": {"a": 3.329, "c": 24.692}, "sites": [["In", "3a", 0, 0, 0], ["In", "6c", 0, 0, 0.222]], "relaxed_in": "r²SCAN", "starting_structure": "a calculated one from the Alexandria database"}, "values": {"unscreened_plasma_energy_of_free_electrons_eV": 9.87, "least_unscreened_plasma_energy_over_polarisations_eV": 9.67, "polarisation_of_plasmon_and_onset": "none, as they are those of the mean ε", "lowest_plasmon_eV": 11.1, "interband_onset_eV": null, "reflectance_percent": {"450 nm": 91, "550 nm": 92, "633 nm": 92, "650 nm": 92}, "permittivity_at_633_nm": {"ε1": -44, "ε2": 13}, "interband_ε2": {"0.5 eV": 145, "0.75 eV": 93, "1 eV": 59, "1.25 eV": 44, "1.5 eV": 27, "2 eV": 10, "3 eV": 3.6, "5 eV": 0.79}, "plasmonic_quality_−ε1/ε2_at_633_nm": 3.5, "colour_CIELAB": {"L*": 97, "a*": 0, "b*": 0, "C*": 0}, "sunlight_absorbed_by_an_opaque_piece_percent": 8, "daylight_through_a_10_nm_film_percent": 15, "width_of_hyperbolic_range_eV": 0.0, "absorption_of_a_small_sphere_in_water_um2_per_um3": {"400 to 700 nm": 3.1, "700 to 1350 nm": 0.79}, "mean_interband_ε2_from_800_to_2500_nm": 67}, "measured": ["Measured on In (I4/mmm): plasma energy 10.9 eV (unrestricted Drude plus two-Lorentz fit)."], "ground_state": {"method": "r²SCAN", "program": "dft", "energy_above_hull_meV_per_atom": 9, "magnetic_order": "none"}, "notes_on_the_results": {"notes": ["The free electrons' plasma energy is 9.87 eV (9.7 across c and 10.3 along c). With the transitions between bands, the lowest plasmon lies at 11.10 eV, where the mean ε₁ rises through zero and ε₂, with the free electrons' part, is 0.08.", "Up to 8 eV, the mean ε₂ of the transitions between bands has a local peak of 160 at 0.4 eV. It is already over 1 at 0.3 eV, the lowest energy that is looked at, so no onset is given. But it falls under 1 higher up. Counting only energies below 5 eV, it stays there longest from 4.58 eV, and that stretch lasts up to 17 eV, as far as is looked. A clear window, in which it stays under 1 just above the plasmon, is looked for only where the plasmon lies under 5 eV.", "At 633 nm, depending on the polarisation, it reflects 93% across c and 90% along c, a contrast of 3 points.", "The absorption of a small sphere of it in water has no strong, clear peak between 0.5 and 5 eV, but rises to 76 μm² per μm³ by 5 eV. The sphere's plasmon needs ε₁ near −3.5 and a small ε₂.", "The remaining notes are on the crystal's structure and ground state.", "Another structure of this formula, a measured one (COD 2100456) in space group I4/mmm, lies 9 meV per atom below the crystal."]}, "run_times": {"this_property": ["r²SCAN single point with independent-particle optics (3 atoms, 784 k-points, 23 empty bands): 2.1 min on 4 vCPUs (AMD EPYC)."]}}